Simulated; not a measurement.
{"formula": "BaSrAu2As2", "space_group": "P-3m1", "property": "relaxed structure and formation energy", "method": {"name": "r²SCAN+rVV10", "program": "dft", "known_error": "On compounds with a large volume per atom in our tests, it missed measured formation enthalpies by 0.06 eV per atom and volumes by 1.7% on average. Its competing phases and elements may have used one too. Put on one zero, their energies agreed within 0.13 meV per atom in nine of ten, but about one magnetic run in fifty ended in another state."}, "notes": ["A learned potential took the relaxation's first steps, and DFT finished it. No distortion of lower symmetry was looked for, except any that an order of spins or orbitals brings, so the crystal may be unstable against one.", "The values with spin–orbit coupling rest on a further run, with no atom moved. All the others leave it out.", "The hull is built from a list of measured and predicted phases of these elements, in the same method. Most of those were relaxed by a learned potential and then loosely by DFT, which in a few left the potential's cell as it was.", "In our tests the cohesive energies of 22 transition metals missed by 0.4 eV per atom on average, and a compound carries its elements' errors in proportion.", "The states at the Fermi level are averaged over about 0.1 eV.", "The formation energy is relative to bcc Ba, fcc Sr (ferromagnetic in r²SCAN+rVV10, unlike the real metal; the moments lower that metal by about 8 meV per Sr atom), fcc Au and grey As.", "Our list of phases has no other structure of this formula, so none was compared."], "values": {"formation_energy_eV_per_atom": -1.067, "energy_above_hull_meV_per_atom": 0, "cohesive_energy_eV_per_atom": 4.05, "band_gap_eV": 0.0, "states_at_fermi_level_per_eV_per_atom": 0.03, "unenhanced_sommerfeld_coefficient_mJ_per_K2_per_mol_of_atoms": 0.08, "density_g_per_cm3": 8.3, "volume_Å3_per_atom": 25.63, "magnetic_order": "none", "formation_energy_with_spin_orbit_eV_per_atom": -1.07, "band_gap_with_spin_orbit_eV": 0.0, "states_at_fermi_level_with_spin_orbit_per_eV_per_atom": 0.03, "dimensions_of_bonding": 3, "is_polar": false, "nearest_neighbours_Å": {"Au–As": 2.61, "Sr–Au": 3.31, "Ba–As": 3.45}, "neighbours": {"Ba": "6 As at 3.45 Å [BaAs₆ octahedron, angles 82 to 98°]", "Sr": "6 Au at 3.31 Å and 6 As at 3.35 Å [SrAs₆ octahedron, angles 85 to 95°]", "Au": "3 As at 2.61 Å and 3 Sr at 3.31 Å [AuAs₃ trigonal plane]", "As": "3 Au at 2.61 Å, 3 Sr at 3.35 Å and 3 Ba at 3.45 Å"}, "shortest_distances_of_other_pairs_Å": {"Ba–Au": 3.48}, "lowest_mixture_of_other_formulas": [{"formula": "BaAuAs", "space_group": "P6_3/mmc", "share_of_atoms": 0.5, "formation_energy_eV_per_atom": -1.08, "structure_is_from": "the Materials Project"}, {"formula": "SrAuAs", "space_group": "P6_3/mmc", "share_of_atoms": 0.5, "formation_energy_eV_per_atom": -1.053, "structure_is_from": "the Materials Project"}], "energy_above_that_mixture_meV_per_atom": -1}, "structure": {"cell": {"a": 4.513, "c": 8.721}, "sites": [["Ba", "1a", 0, 0, 0], ["Sr", "1b", 0, 0, 0.5], ["Au", "2d", "1/3", "2/3", 0.2653], ["As", "2d", "1/3", "2/3", 0.7411]], "relaxed_in": "r²SCAN+rVV10", "before_relaxation": {"source": "a calculated one from the Open Quantum Materials Database", "space_group": "P-3m1", "cell": {"a": 4.564, "c": 8.719}, "sites": [["Ba", "1a", 0, 0, 0], ["Sr", "1b", 0, 0, 0.5], ["Au", "2d", "1/3", "2/3", 0.2668], ["As", "2d", "1/3", "2/3", 0.7417]]}}, "notes_on_the_results": {"notes": ["Through its 6 As, Ba shares faces with 2 Sr, edges with 6 Ba and 6 Au, and corners with 12 Sr and 6 Au. Through its 6 As, Sr shares faces with 2 Ba, edges with 6 Sr and 6 Au, and corners with 12 Ba and 6 Au. Through its 3 As, Au shares edges with 3 Ba and 3 Sr, and corners with 3 Ba, 3 Sr and 6 Au (Au–As–Au 120°).", "No lower state came from starting with parallel spins.", "It has no gap, as the valence and conduction bands overlap, by at least 0.27 eV.", "With spin–orbit coupling it has no gap, as the valence and conduction bands overlap by at least 0.22 eV. Without it there is none, as they overlap by at least 0.27 eV. The two overlaps come from different k-points, so a change in them needn't all be the coupling's."]}, "run_times": {"relaxation_and_ground_state": ["The learned potential PET-MAD, first guess at the structure, which DFT may not use (6 atoms): 12 s on 4 vCPUs (AMD EPYC).", "r²SCAN+rVV10 single point, 6 runs (6 atoms): from 7 s (243 k-points, light settings) to 16 s (726 k-points) on 4 vCPUs (AMD EPYC), summing to 69 s.", "r²SCAN+rVV10 relaxation (6 atoms, 196 k-points, 5 steps): 13 s on 4 vCPUs (AMD EPYC).", "r²SCAN+rVV10 relaxation (6 atoms, 320 k-points, 2 steps): 8 s on 16 vCPUs (AMD EPYC).", "r²SCAN+rVV10 single point with band energies, 2 runs (6 atoms, 375 k-points): 11 s (bands at 208 k-points) and 11 s (bands at 587 k-points) on 16 vCPUs (AMD EPYC).", "r²SCAN+rVV10 single point with band energies, 2 runs (6 atoms, 375 k-points): 12 s (bands at 21 k-points) and 15 s (bands at 24 k-points) on 4 vCPUs (AMD EPYC).", "r²SCAN+rVV10 single point with density of states (6 atoms, 196 k-points, 1,568-point k-mesh for the density of states): 9 s on 16 vCPUs (AMD EPYC).", "r²SCAN+rVV10+SOC single point with density of states (6 atoms, 196 k-points, 1,568-point k-mesh for the density of states): 50 s on 16 vCPUs (AMD EPYC).", "r²SCAN+rVV10+SOC single point with band energies (6 atoms, 196 k-points, bands at 9 k-points): 10 s on 16 vCPUs (AMD EPYC).", "Together these used 34 vCPU-minutes."]}}